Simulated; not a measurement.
{"formula": "Er4Sb3", "space_group": "I-43d", "property": "Mössbauer parameters", "of": {"nucleus": "121Sb"}, "method": {"name": "r²SCAN+rVV10", "program": "our DFT code", "known_error": "In our tests its isomer shifts missed 16 measured ones by 0.5 mm/s on average, and its quadrupole couplings missed 83 measured ones of various elements, three of them Sb's, by 10% in the median."}, "notes": ["The parameters are for atoms at rest. Velocities are for the γ ray of 37.13 keV. The coupling is eQVzz, for the ground level's tabulated quadrupole moment Q of −543 mb (Stone, IAEA, INDC(NDS)-0833, 2021).", "The isomer shift is against InSb, from the density at the nucleus by a straight line that is fitted to the measured shifts of 16 sites. In our tests that line put InSb itself at +0.47 mm/s, and not at zero. How well it ranks similar crystals hasn't been tested. Any hyperfine field from the 4f moments of Er is left out.", "Spin–orbit coupling is left out, which can move the gradients at and beside Sb. In our tests it moved some heavy elements' by next to nothing, and Bi's in Bi₂Se₃ by over half.", "The remaining notes are on the crystal's structure and ground state.", "Er is calculated as trivalent, with its 4f electrons held in the core, so their moment and levels are left out. Its PAW file is pslibrary's, regenerated with an added f projector that was set by agreement with VASP.", "The ground state's values with spin–orbit coupling are our DFT code's without it, plus the changes that VASP finds in r²SCAN, since our DFT code can't add it with our PAW files that hold 4f electrons in the core."], "values": {"sites": {"Sb": {"isomer_shift_mm_per_s": 1.78, "quadrupole_coupling_mm_per_s": -3.49, "Vzz_1e21_V_per_m2": 7.95, "asymmetry": 0, "Vzz_axis": "along ⟨100⟩"}}}, "structure": {"cell": {"a": 9.031}, "sites": [["Er", "16c", 0.0727, 0.0727, 0.0727], ["Sb", "12a", 0.375, 0, 0.25]], "relaxed_in": "r²SCAN+rVV10", "starting_structure": "a calculated one from the Materials Project"}, "ground_state": {"method": "r²SCAN+rVV10", "program": "our DFT code", "energy_above_hull_meV_per_atom": 44, "magnetic_order_without_4f_moments": "none"}, "notes_on_the_results": {"notes": ["By Löwdin's projections, Sb's valence shell holds 1.46 s and 3.83 p electrons, of which the p orbital along the axis of Vzz holds 1.25 electrons, and the two across it 1.29 each on average. These counts move charge from anions to cations, so they compare only between sites with like neighbours, and to about 0.03 electron. In our tests an imbalance of under 0.2 electron followed the gradient poorly. In a few test crystals an s electron was worth about −19 mm/s of shift, and a p electron +1."]}, "run_times": {"this_property": ["Our DFT code, r²SCAN+rVV10 single point with electric field gradients (14 atoms, 8×8×8 k-mesh): 14 s on 16 vCPUs (AMD EPYC).", "Our DFT code, r²SCAN+rVV10 single point with electric field gradients (14 atoms, 7×7×7 k-mesh): 24 s on 4 vCPUs (AMD EPYC).", "Our DFT code, r²SCAN+rVV10 single point (14 atoms, 7×7×7 k-mesh): 52 s on 4 vCPUs (AMD EPYC).", "Together these used 8.8 vCPU-minutes."]}}